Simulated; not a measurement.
{"formula": "BaCaMgSbP", "space_group": "Cmc2_1", "property": "lattice thermal conductivity", "of": {"temperature_K": 300}, "method": {"name": "the phonons' Boltzmann equation with three-phonon, four-phonon and isotope scattering, and wave-like tunnelling between branches, on forces from r²SCAN+rVV10", "program": "The DFT code, phono3py 4.13 and FourPhonon 1.3, with our own scripts for the force constants", "known_error": "In our test of r²SCAN near 300 K on 44 crystals that are bonded in three dimensions, it lay typically 13% above single crystals' measured values and 50% above polycrystals', and one in ten was off by a factor of 2."}, "notes": ["The crystal is taken as perfectly ordered, and any mixing of its elements on one kind of site, as in a solid solution, would usually lower the conductivity, and greatly if their masses differ widely.", "The conductivity is a mean over directions, for the perfect lattice as it is at 0 K, whether or not that survives to this temperature.", "The force constants were fitted to the forces in 142 randomly displaced supercells, with Born charges found by perturbation theory with r²SCAN.", "The strongest bonds set the cubic forces' share, which says little of a loosely held atom.", "The carriers' medians are weighted by the heat that each mode carries, and that of the free path needn't be the product of the other two. These medians follow whichever modes still carry the heat, so more scattering can raise them.", "Branches are counted from the lowest at each wavevector.", "The phonons' mesh has 810 wavevectors, and a listed mode's share of the heat is that of all its equivalent wavevectors together. The modes nearest Γ also stand for the longer waves that the mesh misses, so their shares, and those of the lowest frequencies, depend on the mesh.", "Tunnelling between branches is in the conductivity, and is left out of the shares of the heat and of the medians.", "Wavevectors q are in the reciprocal axes of the conventional cell.", "The values leave out spin–orbit coupling.", "The remaining notes are on the crystal's structure and ground state.", "Without spin–orbit coupling, a narrow gap in r²SCAN+rVV10 of a compound of Sb, Te, Hg or Tl can be too wide as well as too narrow."], "caution": "Some of these results are doubtful; see the notes after them.", "structure": {"cell": {"a": 4.514, "b": 17.364, "c": 7.668}, "sites": [["Ba", "4a", 0, 0.2166, 0], ["Ca", "4a", 0, 0.0333, 0.3654], ["Mg", "4a", 0, 0.4073, 0.1951], ["Sb", "4a", 0, 0.4344, 0.5741], ["P", "4a", 0, 0.1574, 0.6087]], "relaxed_in": "r²SCAN+rVV10", "starting_structure": "a calculated one from the Open Quantum Materials Database"}, "values": {"conductivity_W_per_m_K": 2.7, "conductivity_by_axis_W_per_m_K": {"a": 3.8, "b": 2.0, "c": 2.2}, "isotopically_pure_conductivity_W_per_m_K": 2.7, "conductivity_in_100_nm_grains_W_per_m_K": 1.8, "conductivity_by_axis_within_one_100_nm_grain_W_per_m_K": {"a": 2.7, "b": 1.3, "c": 1.4}, "frequency_below_which_heat_is_carried_in_100_nm_grains_cm-1": {"50%": 53, "90%": 177}, "percent_of_heat_by_the_lowest_three_branches_in_100_nm_grains": 58, "lattice_thermal_diffusivity_mm2_per_s": 2.1, "isochoric_heat_capacity_MJ_per_m3_K": 1.3, "heat_carriers": {"median_free_path_nm": 34, "median_speed_km_per_s": 2.1, "median_lifetime_ps": 15, "percent_of_heat_capacity_that_carries_half_the_heat": 1.2}, "frequency_below_which_heat_is_carried_cm-1": {"50%": 40, "90%": 136}, "percent_of_heat_by_frequency_cm-1": {"0 to 25": 28, "25 to 50": 34, "50 to 75": 18, "75 to 100": 8, "100 to 125": 2, "125 to 150": 1, "150 to 175": 2, "175 to 200": 2, "200 to 225": 2, "over 225": 3}, "percent_of_heat_by_branch": {"1": 24, "2": 24, "3": 23, "4": 7, "5": 4, "6": 3, "7 to 30": 16}, "modes_that_carry_the_most_heat": [{"branch": 3, "at": "q = (1/15, 0, 0)", "equivalent_wavevectors": 2, "frequency_cm-1": 23, "speed_km_per_s": 4.6, "lifetime_ps": 69, "percent_of_heat": 3.1}, {"branch": 1, "at": "q = (1/15, 0, 1/9)", "equivalent_wavevectors": 4, "frequency_cm-1": 15, "speed_km_per_s": 2.1, "lifetime_ps": 180, "percent_of_heat": 3.1}, {"branch": 3, "at": "q = (0, 0, 1/9)", "equivalent_wavevectors": 2, "frequency_cm-1": 18, "speed_km_per_s": 3.5, "lifetime_ps": 120, "percent_of_heat": 2.9}, {"branch": 3, "at": "q = (0, 1/3, 1/9)", "equivalent_wavevectors": 4, "frequency_cm-1": 31, "speed_km_per_s": 3.5, "lifetime_ps": 42, "percent_of_heat": 2.4}, {"branch": 2, "at": "q = (1/15, 1/3, 1/9)", "equivalent_wavevectors": 8, "frequency_cm-1": 22, "speed_km_per_s": 2.5, "lifetime_ps": 46, "percent_of_heat": 2.3}, {"branch": 3, "at": "q = (1/15, 0, 1/9)", "equivalent_wavevectors": 4, "frequency_cm-1": 31, "speed_km_per_s": 4.3, "lifetime_ps": 30, "percent_of_heat": 2.0}, {"branch": 3, "at": "q = (1/15, 1/3, 1/9)", "equivalent_wavevectors": 8, "frequency_cm-1": 41, "speed_km_per_s": 3.9, "lifetime_ps": 16, "percent_of_heat": 1.9}, {"branch": 1, "at": "q = (0, 1/3, 0)", "equivalent_wavevectors": 2, "frequency_cm-1": 14, "speed_km_per_s": 2.1, "lifetime_ps": 130, "percent_of_heat": 1.8}], "heat_capacity_weighted_anharmonic_linewidth_percent_of_frequency": 1.4, "cubic_forces_at_classical_thermal_displacements_percent_of_harmonic": 18, "four_phonon_percent_of_heat_carrying_phonons_scattering": 4, "tunnelling_percent_of_conductivity": 4}, "ground_state": {"method": "r²SCAN+rVV10", "program": "dft", "energy_above_hull_meV_per_atom": 21, "magnetic_order": "none"}, "notes_on_the_results": {"notes": ["The conductivity would be 4% higher without four-phonon scattering, and 1% lower in the relaxation-time approximation.", "Our own correction for the longest sound waves, which phono3py's mesh samples poorly, gives 12% of the conductivity.", "The grains' walls are taken to scatter every phonon. The conductivity in grains includes 0.10 W/(m K) of tunnelling, which was calculated again with the walls' scattering added to the modes' widths. The values by axis within one grain include tunnelling.", "Tunnelling isn't calculated again for the mean values without four-phonon scattering and with one isotope of each element, but is held at 0.09 W/(m K).", "By the fitted force constants, the lowest optical mode at Γ is 46 cm⁻¹, with 55% of its kinetic energy on Ba and 36% on Sb; and the lowest mode of the waves that double the cell, at q = (0, 0, 1/2), is 34 cm⁻¹, with 56% of its kinetic energy on Ba and 28% on Sb. Under 40 cm⁻¹ the fit can be off by tens of cm⁻¹, and can hide a weak instability. A mode can be low because its atoms are heavy, so these shares needn't show which atom is held most loosely.", "A separate calculation of its harmonic spectrum, by frozen waves, found no imaginary mode at its own wavevectors."]}, "run_times": {"this_property": ["Drawing of randomly displaced supercells: 2 s on 4 vCPUs (AMD EPYC).", "r²SCAN+rVV10 single point, 146 runs: from 6 s (30 atoms, 2×2×2 k-mesh) to 21 s (50 atoms, 2×2×2 k-mesh) on 16 vCPUs (AMD EPYC), summing to 28 min.", "r²SCAN DFPT permittivity and Born charges with their ground state (10 atoms, 80 k-points, 270-point k-mesh for the density and further k-points of its own for the field's response): 75 s on 16 vCPUs (AMD EPYC).", "phono3py and FourPhonon, phonon Boltzmann transport with three-phonon scattering and randomly sampled four-phonon processes, after a fit of force constants to given forces (10 atoms, 810 three-phonon q-points): 5.0 min on 16 vCPUs (AMD EPYC).", "Together these used 9.2 vCPU-hours."]}}